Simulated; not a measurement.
{"formula": "Cu2ZnSiTe3S", "space_group": "Cm", "property": "Raman spectrum", "method": {"name": "harmonic modes at Γ, from force constants, Born charges and Raman tensors by perturbation theory in r²SCAN, with Placzek's formula for a powder's areas at 532 nm and 300 K, off resonance", "program": "The DFT code, with our own scripts for the modes, their symmetries and their areas", "known_error": "In our tests on 40 insulators, half of 110 measured Raman lines were met within 1.4%, and nine in ten within 7%; the line of largest area was the one that is measured strongest in 8 of 10 crystals (whose spectra we took from memory), and no efficiency was set against a measured one."}, "notes": ["Strongest means of largest area. Widths aren't calculated, and a narrow line may stand taller.", "Only a few kinds of bond are examined in naming a mode's motion, so it may also stretch others.", "Copper's filled 3d levels lie too high in r²SCAN, which often makes the gap far too narrow, so the electrons' response may be several times too large.", "Stability away from Γ wasn't calculated.", "The values leave out spin–orbit coupling.", "The remaining notes are on the crystal's structure and ground state.", "r²SCAN puts Cu's and Ag's filled d levels too high, so such a compound's gap is typically 0.6 to 1.1 eV too narrow, and can close."], "caution": "Some of these results are doubtful; see the notes after them.", "values": {"lines_allowed_by_symmetry": 21, "strongest_line_cm-1": 221, "strongest_line_percent_of_area": 43, "strongest_line_efficiency_1e-9_per_cm_per_sr": 14000, "total_efficiency_1e-9_per_cm_per_sr": 33000, "lines": [{"frequency_cm-1": 61, "symmetry": "A′", "area_percent_of_strongest": "<1", "kinetic_energy_and_motion": "Te 44%, Zn 30%, Cu 20%"}, {"frequency_cm-1": 63, "symmetry": "A″", "area_percent_of_strongest": 2, "kinetic_energy_and_motion": "Te 49%, Cu 31%, Zn 18%"}, {"frequency_cm-1": 76, "symmetry": "A″", "area_percent_of_strongest": 3, "kinetic_energy_and_motion": "Cu 64%, Te 32%"}, {"frequency_cm-1": 91, "symmetry": "A″", "area_percent_of_strongest": 20, "kinetic_energy_and_motion": "Te 58%, Cu 36%"}, {"frequency_cm-1": 92, "symmetry": "A′", "area_percent_of_strongest": 6, "kinetic_energy_and_motion": "Te 49%, Zn 38%"}, {"frequency_cm-1": 99, "symmetry": "A′", "area_percent_of_strongest": 3, "kinetic_energy_and_motion": "Cu 42%, Te 37%"}, {"frequency_cm-1": 137, "symmetry": "A′", "area_percent_of_strongest": 5, "kinetic_energy_and_motion": "Cu 67%, Te 20%"}, {"frequency_cm-1": 146, "symmetry": "A′", "area_percent_of_strongest": 2, "kinetic_energy_and_motion": "Te 51%, Zn 36%"}, {"frequency_cm-1": 151, "symmetry": "A″", "area_percent_of_strongest": 1, "kinetic_energy_and_motion": "Cu 58%, Te 27%"}, {"frequency_cm-1": 157, "symmetry": "A″", "area_percent_of_strongest": 10, "kinetic_energy_and_motion": "Te 61%, Cu 31%"}, {"frequency_cm-1": 159, "symmetry": "A′", "area_percent_of_strongest": 26, "kinetic_energy_and_motion": "Te 54%, Cu 44%"}, {"frequency_cm-1": 170, "symmetry": "A″", "area_percent_of_strongest": 4, "kinetic_energy_and_motion": "Te 61%, Cu 38%"}, {"frequency_cm-1": 170, "symmetry": "A′", "area_percent_of_strongest": 11, "kinetic_energy_and_motion": "Cu 57%, Te 42%"}, {"frequency_cm-1": 173, "symmetry": "A′", "area_percent_of_strongest": 7, "kinetic_energy_and_motion": "Te 53%, Zn 40%"}, {"frequency_cm-1": 176, "symmetry": "A″", "area_percent_of_strongest": 1, "kinetic_energy_and_motion": "Zn 51%, Te 41%"}, {"frequency_cm-1": 221, "symmetry": "A′", "area_percent_of_strongest": 100, "kinetic_energy_and_motion": "S 45%, Si 25%, Te 17%"}, {"frequency_cm-1": 265, "symmetry": "A′", "area_percent_of_strongest": 9, "kinetic_energy_and_motion": "S 81%"}, {"frequency_cm-1": 277, "symmetry": "A″", "area_percent_of_strongest": 18, "kinetic_energy_and_motion": "S 82%; stretches Cu–S"}, {"frequency_cm-1": 339, "symmetry": "A″", "area_percent_of_strongest": "<1", "kinetic_energy_and_motion": "Si 88%"}, {"frequency_cm-1": 344, "symmetry": "A′", "area_percent_of_strongest": 1, "kinetic_energy_and_motion": "Si 83%"}, {"frequency_cm-1": 420, "symmetry": "A′", "area_percent_of_strongest": 4, "kinetic_energy_and_motion": "Si 61%, S 37%; stretches Si–S"}], "optical_modes_by_where_symmetry_allows_them": {"Raman and infrared": "12A′ + 9A″"}, "mean_electronic_permittivity": 9.95}, "structure": {"cell": {"a": 8.15, "b": 8.236, "c": 7.008, "beta": 124.71}, "sites": [["Cu", "4b", 0, 0.2234, 0], ["Zn", "2a", 0.4683, 0, 0.4627], ["Si", "2a", 0.0046, 0, 0.4626], ["Te", "2a", 0.6222, 0, 0.2084], ["Te", "4b", 0.12, 0.2422, 0.7334], ["S", "2a", 0.1074, 0, 0.2331]], "relaxed_in": "r²SCAN", "starting_structure": "a calculated one from the Open Quantum Materials Database"}, "ground_state": {"method": "r²SCAN", "program": "dft", "energy_above_hull_meV_per_atom": 48, "magnetic_order": "none"}, "notes_on_the_results": {"notes": ["In the vibration at 221 cm⁻¹, with the largest move of an atom taken as 0.1 Å, the first-order changes of length include +0.02 Å for Si–S (2.20 Å long), −0.05 Å for Cu–S (2.28 Å long), −0.07 Å for Zn–S (2.42 Å long), +0.03 to +0.06 Å for Si–Te (2.54 to 2.56 Å long, and changing most at 2.56) and −0.02 to +0.02 Å for Zn–Te (2.64 to 2.70 Å long).", "For the three strongest lines, the sites with at least 15% of the kinetic energy are: S (45%) and Si (25%) in the A′ line at 221 cm⁻¹; Cu (44%) and Te2 (40%) in the A′ line at 159 cm⁻¹; Te2 (56%) and Cu (36%) in the A″ line at 91 cm⁻¹. An element's sites are numbered in the structure's order.", "With a least direct gap of only 0.71 eV in r²SCAN, the Raman strengths are rough, and in our test a gap of 1.2 eV gave ZnO the wrong strongest line. They grow fast as a gap narrows, so any error in the gap shows in them, and a laser of 2.33 eV that is near the real gap, or above it, gives other strengths, by resonance.", "Polar modes are given at their transverse frequencies, with only the Raman area that is scattered within about 15 cm⁻¹ of those. Their longitudinal and oblique waves scatter at other frequencies, up to 436 cm⁻¹, and are left out of the lines, the total and the shares."]}, "run_times": {"this_property": ["r²SCAN DFPT Γ-point phonons, permittivity and Born charges with their ground state (8 atoms, 200 k-points, further k-points of its own for the field's response): 2.2 min on 16 vCPUs (AMD EPYC).", "r²SCAN DFPT Raman tensors and χ⁽²⁾ with their ground state (8 atoms, 4×4×4 k-mesh, 294-point k-mesh for the density and further k-points of its own for the field's response): 14 min on 16 vCPUs (AMD EPYC).", "Together these used 4.3 vCPU-hours."]}}